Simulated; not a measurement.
{"formula": "Ni7Ge", "space_group": "P-6m2", "property": "plasma frequency and Fermi velocity", "method": {"name": "r²SCAN", "program": "The DFT code and BoltzTraP2 26.3.1", "known_error": "In our tests on 28 metals, its plasma frequencies missed the measured ones by 13% in the median and were mostly too high, most of all in the magnets Fe and FeSn, at 1.7 and 2.6 times the measured."}, "notes": ["BoltzTraP2 interpolated the bands from 189 irreducible k-points. The sums over the Fermi surface are at 300 K, without spin–orbit coupling. The plasma frequency is Drude's, unscreened. All electrons are taken to have one mean free path λ, which isn't calculated. Correlations that make electrons heavier are left out.", "These are the figures of the magnetic order that is given, and can change much with that order.", "The remaining notes are on the crystal's structure and ground state.", "r²SCAN can give a metal moments that are too large, or that the real one lacks, and can choose the wrong order."], "caution": "The crystal's structure or ground state is in some doubt; see the notes after the results.", "values": {"plasma_frequency_eV": 3.94, "rms_fermi_velocity_1e5_m_per_s": 2.15, "resistivity_times_mean_free_path_1e-16_ohm_m2": 9.91, "lowest_plasma_frequency_eV": 3.62, "highest_plasma_frequency_eV": 4.53, "resistivity_times_mean_free_path_along_best_axis_1e-16_ohm_m2": 8.18, "resistivity_times_mean_free_path_along_worst_axis_1e-16_ohm_m2": 11.1, "spin_polarisation_of_current_percent": 52}, "structure": {"cell": {"a": 4.951, "c": 4.074}, "sites": [["Ni", "1a", 0, 0, 0], ["Ni", "3j", 0.5031, 0.4969, 0], ["Ni", "3k", 0.8344, 0.1656, 0.5], ["Ge", "1d", "1/3", "2/3", 0.5]], "relaxed_in": "r²SCAN", "starting_structure": "a calculated one from the Alexandria database"}, "ground_state": {"method": "r²SCAN", "program": "dft", "energy_above_hull_meV_per_atom": 53, "magnetic_order": "ferromagnetic"}, "notes_on_the_results": {"notes": ["The plasma frequency is 3.62 eV in the ab plane and 4.53 along c, with a root mean square of 3.94.", "The resistivity times λ is 11.1 × 10⁻¹⁶ Ω m² in the ab plane and 8.18 along c, with a harmonic mean of 9.91.", "The mean plasma frequency is 3.44 eV for the majority spin and 1.94 eV for the minority spin, which add in squares. In these sums the two spins have 0.19 and 1.20 states per eV and atom, with root-mean-square velocities of 5.11 and 1.14 × 10⁵ m/s. With one relaxation time, the current's spin polarisation is 52%, in favour of the majority spin.", "The remaining notes are on the crystal's structure and ground state.", "Another structure of this formula, one from Alexandria in space group Fm-3m, lies 32 meV per atom below the crystal."]}, "run_times": {"this_property": ["r²SCAN single point with band energies, 3 runs (8 atoms, 1,200 k-points, spin-polarised): from 19 s (bands at 189 k-points) to 42 s (bands at 320 k-points) on 16 vCPUs (AMD EPYC), summing to 81 s.", "BoltzTraP2, band interpolation and Boltzmann transport, 2 runs (8 atoms, 16 bands): 15 s (98 irreducible k-points) and 16 s (189 irreducible k-points) on 4 vCPUs (Intel Xeon).", "Together these used 24 vCPU-minutes."]}}